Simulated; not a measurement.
{"formula": "BaCoN3", "space_group": "Cmcm", "property": "altermagnetism and spin splitting", "method": {"name": "r²SCAN", "program": "dft", "known_error": "Its classing of a given order agreed with a second analysis for all 137 antiferromagnets in our tests, so it is as sure as the calculated order and structure."}, "notes": ["The remaining notes are on the crystal's structure and ground state.", "r²SCAN can give a metal moments that are too large, or that the real one lacks, and can choose the wrong order."], "caution": "The crystal's structure or ground state is in some doubt; see the notes after the results.", "values": {"is_altermagnet": false, "largest_spin_moment_within_a_sphere_μB": 1.41}, "structure": {"cell": {"a": 4.074, "b": 12.722, "c": 5.754}, "sites": [["Ba", "4c", 0, 0.3825, 0.25], ["Co", "4c", 0, 0.0861, 0.25], ["N", "4a", 0, 0, 0], ["N", "8g", 0.1478, 0.6812, 0.25]], "relaxed_in": "r²SCAN", "starting_structure": "a calculated one from the Alexandria database"}, "ground_state": {"method": "r²SCAN", "program": "dft", "energy_above_hull_meV_per_atom": 19, "magnetic_order": "antiferromagnetic", "kind_of_order_is_decided_in_this_method": false}, "notes_on_the_results": {"notes": ["In the calculated order, spins are parallel out to 4.07 Å, and opposed in half of the Co–Co pairs at 5.45 Å and in none at 5.75 Å. The real crystal's pattern can be another.", "It isn't an altermagnet, since a translation takes one spin's atoms to the other's, which makes the two spins' bands the same at every k-point. None of the orders that were searched is one.", "The remaining notes are on the crystal's structure and ground state.", "The crystal lies 19 meV per atom above another structure of this formula, one from Alexandria in space group C2/m.", "The magnetic order is undecided, since the lowest states are too close to rank with confidence.", "The ground state's bands, in r²SCAN, touch or overlap only slightly, and that functional can close a real gap."]}}